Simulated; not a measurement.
{"formula": "Mn4N", "space_group": "Pm-3m", "property": "dilute substitutional solute", "of": {"solute": "Sc", "on_the_site_of": "Mn"}, "method": {"name": "r²SCAN supercell, relaxed in a fixed cell and corrected for its strain", "program": "dft", "known_error": "In pure non-magnetic metals, plain r²SCAN missed 22 measured heats of solution by 0.13 eV on average and up to 0.5, 32 changes of volume by 0.6 Å³ and up to 3.8, with transition metals' the worst, and 18 bindings with a vacancy by 0.07 eV and up to 0.2, and all three heats at saturation were 0.3 to 0.7 eV too high; no compound was checked; no magnet was checked in this functional."}, "notes": ["Those differ slightly, which adds to the error of any difference between the runs, and can by itself fail a check.", "An element's sites are numbered in the order in which the structure lists them.", "The remaining notes are on the crystal's structure and ground state.", "r²SCAN can give a metal moments that are too large, or that the real one lacks, and can choose the wrong order.", "r²SCAN's large moments on Mn made several metals' volumes over 5% too large in our tests."], "caution": "The crystal's structure or ground state is in some doubt; see the notes after the results.", "structure": {"cell": {"a": 3.973}, "sites": [["Mn", "1a", 0, 0, 0], ["Mn", "3c", 0, 0.5, 0.5], ["N", "1b", 0.5, 0.5, 0.5]], "relaxed_in": "r²SCAN", "starting_structure": "a calculated one from the Materials Project"}, "values": {"replaces": "Mn", "site": ["Mn", "3c", 0, 0.5, 0.5], "heat_of_solution_from_its_element_eV": -0.81, "chemical_potential_of_the_replaced_atom_for_that_heat_from_its_element_eV": -0.04, "heat_of_solution_at_saturation_eV": 2.04, "change_of_volume_Å3_per_solute_atom": 7.0}, "ground_state": {"method": "r²SCAN", "program": "dft", "energy_above_hull_meV_per_atom": 0, "magnetic_order": "ferrimagnetic"}, "notes_on_the_results": {"notes": ["One atom of Sc took the place of one of Mn in a ferrimagnetic supercell of 60 atoms that repeats every 9.7 Å, and the atoms were relaxed in the fixed cell. Each of two unlike sites was calculated.", "Its heat of solution on Mn2 is −0.81 eV, counted from hcp Sc (space group P6_3/mmc, ferromagnetic in r²SCAN, unlike the real metal; the moments lower that metal by about 40 meV per Sc atom), so dissolving it gives off heat. That is for the growth of the host that favours the solute most, with a chemical potential, counted from the element at 0 K, of −0.04 eV for Mn, in equilibrium with solid Mn₂N (structure by analogy). The heat would be −0.11 eV on Mn1. At saturation the heat on Mn2 is 2.04 eV, with chemical potentials, counted from the elements at 0 K, of −2.81 eV for Sc and 0.00 eV for Mn, in equilibrium with elemental Mn and solid ScN from the Materials Project. The higher the heat at saturation, the less dissolves there. The other elements' sites weren't calculated, and may be cheaper.", "With the Sc on Mn2, relaxing moves the nearest atoms: 2 N by 0.11 Å outwards. The Sc stays on the site, and as nearest neighbours has 2 N at 2.10 Å. By the cell's stress and the host's bulk modulus, each atom of Sc would swell the crystal by 7.0 Å³, or 56% of a mean atom's volume. For the fixed cell's strain, 0.02 eV has been taken off its energy there. The Sc has next to no moment. It changes the crystal's net moment by −3.43 μB.", "On Mn1 the Sc would change the volume by +4.5 Å³, has a moment of 0.76 μB against the host's, and has 12 Mn at 2.83 Å.", "No site between the atoms was calculated. Each cell was relaxed again after the Sc had been pushed 0.3 Å off its place, so that no symmetry could hold it. That gained no more than 0.02 eV. A lower form may still have been missed. Zero-point motion and the entropy of vibrations are left out.", "The remaining notes are on the crystal's structure and ground state.", "Learned potentials relaxed some other structures of this formula and put them higher, and DFT didn't calculate them, so one may still be lower."]}, "run_times": {"this_property": ["Choice of a supercell: 3 s on 16 vCPUs (AMD EPYC).", "r²SCAN single point, 3 runs (5 atoms, 2,304 k-points, spin-polarised): 45 to 53 s each on 4 vCPUs (AMD EPYC), summing to 2.5 min.", "r²SCAN single point, 5 runs (60 atoms, spin-polarised): from 47 s (3×3×3 k-mesh) to 7.5 min (192 k-points) on 16 vCPUs (AMD EPYC), summing to 14 min.", "r²SCAN relaxation in a fixed cell, 6 runs (60 atoms, 3×3×3 k-mesh, spin-polarised): from 69 s (4 steps) to 3.4 min (5 steps) on 16 vCPUs (AMD EPYC), summing to 12 min.", "r²SCAN single point (60 atoms, 3×3×3 k-mesh, spin-polarised): 2.3 min on 16 vCPUs (AMD EPYC).", "Together these used 7.8 vCPU-hours.", "Its runs, timed or not, include those on the perfect crystal, but not any shared ones behind its elements' energies and its competing phases."]}}